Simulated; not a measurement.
{"formula": "ZrSnS3", "space_group": "Pnma", "property": "the optical frequencies, with the atoms that move in each", "method": {"name": "lattice dynamics at Γ, starting from the crystal as relaxed in PBE0", "program": "our DFT code", "run_in": "PBE0", "as_run": ["Our DFT code calculated the vibrations at Γ by perturbation theory in PBE0, for the relaxed crystal. The force constants come from a coarser k-mesh than usual, and are corrected by the change that r²SCAN shows between the two."], "in_general": "The harmonic frequencies at the zone centre of the primitive cell are calculated in the ground state's own method and magnetic order, for a metal or an insulator. They leave out the longitudinal shift, anharmonicity and the rest of the zone, so they can't show that a crystal is stable. Against 15 or more crystals' measurements, r²SCAN's and HSE06's highest frequency was typically 2 or 3% off, more if soft. Our DFT code gives the force constants, or VASP the forces on displaced atoms, from which our own scripts take them. The scripts impose the crystal's symmetry and the acoustic sum rule, and find the modes."}, "notes": ["Our DFT code calculated the vibrations at Γ by perturbation theory in PBE0, for the relaxed crystal. The force constants come from a coarser k-mesh than usual, and are corrected by the change that r²SCAN shows between the two."], "structure": {"cell": {"a": 9.491, "b": 3.729, "c": 14.284}, "sites": [["Zr", "4c", 0.156, 0.25, 0.0499], ["Sn", "4c", 0.0587, 0.25, 0.6665], ["S", "4c", 0.0145, 0.25, 0.8957], ["S", "4c", 0.1781, 0.25, 0.4966], ["S", "4c", 0.2642, 0.25, 0.2121]], "relaxed_in": "PBE0", "starting_structure": "a measured one from the Crystallography Open Database"}, "values": {"lowest_optical_vibration_at_Γ_in_cm⁻¹": 25, "highest_vibration_at_Γ_without_the_longitudinal_shift_in_cm⁻¹": 342}, "notes_on_the_results": {"notes": ["Optical vibrations at Γ in cm⁻¹, each with the element that has the largest share of its kinetic energy: 25 (40% Sn), 26 (39% Sn), 29 (80% Sn), 32 (79% Sn), 37 (74% Sn), 46 (47% Sn), 49 (72% Sn), 51 (73% Sn), 56 (53% Zr), 63 (64% Zr), 65 (50% Zr), 71 (46% Sn), 71 (46% Sn), 72 (52% Sn), 81 (75% Sn), 82 (79% Zr), 82 (79% Zr), 123 (44% Sn), 125 (47% Sn), 159 (47% Zr), 160 (54% Zr), 166 (71% S), 166 (69% S), 188 (89% S), 188 (87% S), 206 (86% S), 212 (84% S), 218 (87% S), 225 (89% S), 226 (89% S), 226 (89% S), 227 (89% S), 229 (89% S), 237 (99% S), 237 (100% S), 242 (73% S), 247 (99% S), 247 (100% S), 254 (72% S), 259 (84% S), 261 (88% S), 265 (82% S), 269 (99% S), 271 (83% S), 279 (98% S), 293 (80% S), 294 (74% S), 301 (77% S), 305 (87% S), 312 (78% S), 315 (84% S), 316 (60% S), 326 (96% S), 326 (96% S), 329 (86% S), 338 (73% S), 342 (64% S). In a polar crystal these are the transverse frequencies.", "Each element's frequency in cm⁻¹, if one of its atoms moved in every primitive cell, all in step, with the other atoms held, as a root mean square over sites and directions: Zr 171, Sn 113 and S 244. That leaves out the forces between an atom and its own copies, the nearest 3.7 Å away, so an atom that moved alone could be far faster. The root mean square of all the frequencies at Γ, with the three acoustic ones as zero, is 210 cm⁻¹."]}, "run_times": {"this_calculation": ["Our DFT code, PBE0 DFPT Γ-point phonons with their ground state (20 atoms, 10 k-points): 25 min on 32 vCPUs (AMD EPYC).", "Our DFT code, r²SCAN DFPT Γ-point phonons with their ground state, 2 runs (20 atoms): 24 s (10 k-points) and 61 s (60 k-points) on 16 vCPUs (AMD EPYC).", "Together these used 14 vCPU-hours."]}}